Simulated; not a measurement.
{"formula": "ScZr5In3", "space_group": "P6_3/mcm", "property": "plasma frequency and Fermi velocity", "method": {"name": "r²SCAN", "program": "The DFT code and BoltzTraP2 26.3.1", "known_error": "In our tests on 28 metals, its plasma frequencies missed the measured ones by 13% in the median and were mostly too high, most of all in the magnets Fe and FeSn, at 1.7 and 2.6 times the measured."}, "notes": ["BoltzTraP2 interpolated the bands from 324 irreducible k-points. The sums over the Fermi surface are at 300 K, without spin–orbit coupling. The plasma frequency is Drude's, unscreened. All electrons are taken to have one mean free path λ, which isn't calculated. Correlations that make electrons heavier are left out.", "These are the figures of the magnetic order that is given, and can change much with that order.", "The remaining notes are on the crystal's structure and ground state.", "r²SCAN can give a metal moments that are too large, or that the real one lacks, and can choose the wrong order."], "values": {"plasma_frequency_eV": 3.05, "rms_fermi_velocity_1e5_m_per_s": 3.2, "resistivity_times_mean_free_path_1e-16_ohm_m2": 18.2, "lowest_plasma_frequency_eV": 1.98, "highest_plasma_frequency_eV": 4.47, "resistivity_times_mean_free_path_along_best_axis_1e-16_ohm_m2": 8.72, "resistivity_times_mean_free_path_along_worst_axis_1e-16_ohm_m2": 39.5, "spin_polarisation_of_current_percent": -5}, "structure": {"cell": {"a": 8.773, "c": 6.075}, "sites": [["Sc", "2b", 0, 0, 0], ["Zr", "4d", "1/3", "2/3", 0], ["Zr", "6g", 0.337, 0, 0.25], ["In", "6g", 0.6689, 0, 0.25]], "relaxed_in": "r²SCAN", "starting_structure": "a calculated one from the Alexandria database"}, "ground_state": {"method": "r²SCAN", "program": "dft", "energy_above_hull_meV_per_atom": 25, "magnetic_order": "ferromagnetic"}, "notes_on_the_results": {"notes": ["The plasma frequency is 1.98 eV in the ab plane and 4.47 along c, with a root mean square of 3.05.", "The resistivity times λ is 39.5 × 10⁻¹⁶ Ω m² in the ab plane and 8.72 along c, with a harmonic mean of 18.2.", "The mean plasma frequency is 2.10 eV for the majority spin and 2.20 eV for the minority spin, which add in squares. In these sums the two spins have 0.45 and 0.34 states per eV and atom, with root-mean-square velocities of 2.92 and 3.53 × 10⁵ m/s. With one relaxation time, the current's spin polarisation is 5%, in favour of the minority spin."]}, "run_times": {"this_property": ["r²SCAN single point with band energies, 7 runs (18 atoms, 288 k-points, spin-polarised): from 34 s (bands at 30 k-points) to 2.2 min (bands at 320 k-points) on 16 vCPUs (AMD EPYC), summing to 9.3 min.", "BoltzTraP2, band interpolation and Boltzmann transport, 4 runs (18 atoms, 24 bands): from 5 s (128 irreducible k-points) to 7 s (324 irreducible k-points) on 4 vCPUs (Intel Xeon), summing to 26 s.", "Together these used 2.5 vCPU-hours."]}}